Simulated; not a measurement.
{"formula": "MnCoSb", "space_group": "Fm-3m", "property": "phonon spectrum", "method": {"name": "harmonic phonons by finite displacements in r²SCAN", "program": "The DFT code for the forces and phonopy 4.13 for the interpolation, with our own scripts for the force constants and sums", "known_error": "In our tests on crystals that r²SCAN makes magnetic metals, the highest optical frequency at Γ, without any longitudinal shift, was typically 4% from the measured one and at worst 19% (12 crystals), but it gave a stable ferromagnet (hcp Co) a large imaginary mode in two programs."}, "notes": ["The force constants are from frozen waves at 3 distinct wavevectors, on a superlattice that is at least 16 Å across.", "The electrons are smeared by 0.15 eV, which weakens any anomaly that comes from the Fermi surface.", "The sums over the modes are given whether or not the crystal survives to each temperature, and leave out anharmonicity, thermal expansion, the electrons' part and the spins' part.", "The forces are those of its calculated ferrimagnetic order at 0 K.", "The k-points can move a metal's low modes far: in our tests a denser mesh raised one by half in one metal, and made a large imaginary one real in another.", "An instability that the Fermi surface causes between the calculated wavevectors could be missed, as could a weak one to a uniform strain.", "The Debye temperature is that of a Debye spectrum with the same mean frequency, and can lie far from the usual one, which rests on the sound waves.", "The dispersion's lines are in the reciprocal axes of the conventional cell, and run from Γ up to the wave that doubles the primitive cell. A point with * is interpolated, which is least sure for the lowest branches, and can make a real mode imaginary.", "The values leave out spin–orbit coupling.", "The remaining notes are on the crystal's structure and ground state.", "r²SCAN can give a metal moments that are too large, or that the real one lacks, and can choose the wrong order.", "r²SCAN's large moments on Mn made several metals' volumes over 5% too large in our tests."], "values": {"has_imaginary_modes": false, "highest_frequency_cm-1": 287, "optical_frequencies_at_gamma_cm-1": [83, 83, 83, 103, 103, 103, 109, 109, 109, 110, 110, 110, 121, 121, 121, 122, 122, 148, 148, 148, 148, 148, 151, 151, 151, 157, 158, 158, 158, 172, 172, 172, 175, 175, 175, 182, 182, 182, 190, 198, 198, 198, 219, 219, 219, 220, 220, 220, 222, 229, 230, 230, 241, 241, 241, 241, 241, 241, 256, 256, 256, 259, 259, 267, 267, 267, 282, 282, 282], "frequencies_at_zone_boundary_cm-1": {"X": [56, 56, 71, 71, 93, 99, 99, 99, 100, 100, 101, 105, 109, 109, 117, 123, 126, 126, 126, 127, 130, 136, 139, 140, 140, 153, 153, 155, 159, 159, 161, 164, 172, 175, 175, 177, 177, 182, 185, 185, 186, 190, 190, 192, 196, 204, 207, 207, 209, 220, 227, 228, 228, 234, 236, 239, 242, 242, 243, 244, 248, 248, 256, 260, 260, 263, 263, 269, 272, 284, 284, 287], "L": [58, 58, 74, 74, 79, 88, 95, 95, 97, 97, 111, 111, 112, 112, 121, 121, 122, 126, 131, 131, 131, 134, 135, 135, 143, 152, 152, 154, 154, 162, 168, 168, 172, 172, 174, 176, 176, 178, 182, 182, 187, 187, 192, 192, 197, 202, 216, 216, 220, 224, 224, 227, 230, 230, 230, 235, 235, 242, 246, 246, 252, 252, 254, 257, 259, 259, 267, 269, 269, 283, 283, 286]}, "dispersion_cm-1": {"(ζ, 0, 0)": {"ζ = 0": [0, 0, 0, 83, 83, 83, 103, 103, 103, 109, 109, 109, 110, 110, 110, 121, 121, 121, 122, 122, 148, 148, 148, 148, 148, 151, 151, 151, 157, 158, 158, 158, 172, 172, 172, 175, 175, 175, 182, 182, 182, 190, 198, 198, 198, 219, 219, 219, 220, 220, 220, 222, 229, 230, 230, 241, 241, 241, 241, 241, 241, 256, 256, 256, 259, 259, 267, 267, 267, 282, 282, 282], "ζ = 1/2*": [39, 39, 67, 75, 75, 97, 99, 99, 103, 104, 107, 107, 111, 111, 112, 113, 113, 122, 122, 130, 141, 145, 145, 145, 146, 151, 152, 152, 155, 157, 157, 167, 174, 174, 177, 177, 177, 184, 185, 185, 185, 186, 190, 191, 191, 213, 213, 214, 215, 223, 224, 224, 225, 229, 233, 240, 240, 240, 242, 248, 248, 251, 255, 255, 256, 265, 266, 266, 270, 283, 283, 284], "ζ = 1": [56, 56, 71, 71, 93, 99, 99, 99, 100, 100, 101, 105, 109, 109, 117, 123, 126, 126, 126, 127, 130, 136, 139, 140, 140, 153, 153, 155, 159, 159, 161, 164, 172, 175, 175, 177, 177, 182, 185, 185, 186, 190, 190, 192, 196, 204, 207, 207, 209, 220, 227, 228, 228, 234, 236, 239, 242, 242, 243, 244, 248, 248, 256, 260, 260, 263, 263, 269, 272, 284, 284, 287]}, "(ζ, ζ, 0)": {"ζ = 0": [0, 0, 0, 83, 83, 83, 103, 103, 103, 109, 109, 109, 110, 110, 110, 121, 121, 121, 122, 122, 148, 148, 148, 148, 148, 151, 151, 151, 157, 158, 158, 158, 172, 172, 172, 175, 175, 175, 182, 182, 182, 190, 198, 198, 198, 219, 219, 219, 220, 220, 220, 222, 229, 230, 230, 241, 241, 241, 241, 241, 241, 256, 256, 256, 259, 259, 267, 267, 267, 282, 282, 282], "ζ = 1/2*": [53, 57, 69, 77, 80, 86, 96, 97, 102, 104, 106, 107, 109, 110, 118, 120, 124, 124, 126, 133, 134, 138, 139, 140, 141, 148, 149, 152, 157, 160, 165, 167, 171, 175, 177, 177, 179, 180, 182, 184, 184, 187, 188, 190, 196, 207, 210, 216, 221, 223, 225, 227, 230, 230, 230, 234, 238, 240, 244, 247, 252, 252, 253, 256, 260, 262, 265, 270, 270, 283, 284, 285], "ζ = 1": [56, 56, 71, 71, 93, 99, 99, 99, 100, 100, 101, 105, 109, 109, 117, 123, 126, 126, 126, 127, 130, 136, 139, 140, 140, 153, 153, 155, 159, 159, 161, 164, 172, 175, 175, 177, 177, 182, 185, 185, 186, 190, 190, 192, 196, 204, 207, 207, 209, 220, 227, 228, 228, 234, 236, 239, 242, 242, 243, 244, 248, 248, 256, 260, 260, 263, 263, 269, 272, 284, 284, 287]}, "(ζ, ζ, ζ)": {"ζ = 0": [0, 0, 0, 83, 83, 83, 103, 103, 103, 109, 109, 109, 110, 110, 110, 121, 121, 121, 122, 122, 148, 148, 148, 148, 148, 151, 151, 151, 157, 158, 158, 158, 172, 172, 172, 175, 175, 175, 182, 182, 182, 190, 198, 198, 198, 219, 219, 219, 220, 220, 220, 222, 229, 230, 230, 241, 241, 241, 241, 241, 241, 256, 256, 256, 259, 259, 267, 267, 267, 282, 282, 282], "ζ = 1/4*": [35, 35, 58, 81, 82, 82, 98, 98, 104, 104, 105, 110, 110, 112, 116, 119, 119, 121, 124, 124, 142, 142, 142, 146, 148, 150, 150, 154, 154, 160, 164, 164, 171, 171, 174, 177, 180, 180, 184, 184, 184, 188, 192, 193, 193, 212, 218, 218, 220, 222, 222, 224, 228, 231, 231, 237, 237, 241, 243, 243, 251, 254, 254, 256, 259, 259, 267, 268, 268, 283, 283, 284], "ζ = 1/2": [58, 58, 74, 74, 79, 88, 95, 95, 97, 97, 111, 111, 112, 112, 121, 121, 122, 126, 131, 131, 131, 134, 135, 135, 143, 152, 152, 154, 154, 162, 168, 168, 172, 172, 174, 176, 176, 178, 182, 182, 187, 187, 192, 192, 197, 202, 216, 216, 220, 224, 224, 227, 230, 230, 230, 235, 235, 242, 246, 246, 252, 252, 254, 257, 259, 259, 267, 269, 269, 283, 283, 286]}}, "density_of_states": {"bin_width_cm-1": 20, "percent_of_modes": [0, 0, 2, 4, 5, 10, 10, 10, 10, 11, 5, 11, 11, 6, 4]}, "mean_frequency_cm-1": 177, "mean_frequency_by_element_cm-1": {"Mn": 177, "Co": 214, "Sb": 141}, "debye_temperature_of_the_mean_frequency_K": 340, "widest_gap_cm-1": 10, "branch_groups": [{"branches": 69, "range_cm-1": [0, 272], "kinetic_energy_percent": {"Sb": 35, "Co": 33, "Mn": 32}}, {"branches": 3, "range_cm-1": [282, 287], "kinetic_energy_percent": {"Mn": 59, "Co": 37}}], "zero_point_energy_meV_per_atom": 33.0, "vibrational_free_energy_meV_per_atom": {"50 K": 33, "100 K": 30, "200 K": 13, "298 K": -15, "600 K": -143, "1000 K": -372}, "vibrational_entropy_J_per_K_mol_atoms": {"50 K": 2.4, "100 K": 9.6, "200 K": 22.5, "298 K": 31.5, "600 K": 48.3, "1000 K": 60.9}, "isochoric_heat_capacity_J_per_K_mol_atoms": {"50 K": 5.9, "100 K": 15.0, "200 K": 21.6, "298 K": 23.3, "600 K": 24.5, "1000 K": 24.8}, "isochoric_specific_heat_at_298_K_J_per_g_K": 0.297, "mean_on_site_force_constant_N_per_m": {"Mn": 114, "Co": 169, "Sb": 160}, "rms_displacement_along_one_axis_at_298_K_Å": {"Mn": 0.086, "Co": 0.068, "Sb": 0.07}, "rms_displacement_along_one_axis_at_0_K_Å": {"Mn": 0.045, "Co": 0.039, "Sb": 0.034}}, "structure": {"cell": {"a": 11.673}, "sites": [["Mn", "4a", 0, 0, 0], ["Mn", "4b", 0.5, 0.5, 0.5], ["Mn", "24d", 0, 0.25, 0.25], ["Co", "32f", 0.1222, 0.1222, 0.1222], ["Sb", "8c", 0.25, 0.25, 0.25], ["Sb", "24e", 0.2579, 0, 0]], "relaxed_in": "r²SCAN", "starting_structure": "a calculated one from the Open Quantum Materials Database"}, "ground_state": {"method": "r²SCAN", "program": "dft", "energy_above_hull_meV_per_atom": 0, "magnetic_order": "ferrimagnetic"}, "notes_on_the_results": {"notes": ["The zone's boundary is listed only where a wave doubles the cell. The softest mode there has 50% of its kinetic energy on Sb and 41% on Mn. Mn moves furthest."]}, "run_times": {"this_property": ["r²SCAN single point, 25 runs (spin-polarised): from 24 s (24 atoms, 6×6×6 k-mesh) to 10 min (48 atoms, 108 k-points) on 16 vCPUs (AMD EPYC), summing to 2.7 h.", "phonopy, phonon spectrum and thermal properties from given force constants (24 atoms): 2 s on 4 vCPUs (AMD EPYC).", "phonopy, phonon density of states from given force constants (24 atoms): 2 s on 4 vCPUs (AMD EPYC).", "phonopy, phonon dispersion from given force constants (24 atoms): 2 s on 4 vCPUs (AMD EPYC).", "Together these used 43 vCPU-hours."]}}